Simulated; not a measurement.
{"material": "amorphous SiO₂/largely crystalline HfO₂ with an oxide layer of 50% Mg and 50% Y", "family": "dipole layers between amorphous silica and largely crystalline hafnia", "design": {"dopant": "Mg", "codopant": "Y", "share": 50}, "added_cations_1e14_per_cm2": {"Mg": 3.63, "Y": 3.63}, "method": "Learned potentials made this structure. NEP89 quenched the two films, and PET-MAD relaxed them, and then, with every mass set to 25 u, melted the middle of the stack at 5000 K, held it at 3200 K for 4.5 ps, cooled it to 1400 K in 9 ps and then to 100 K, and relaxed it. r²SCAN at 500 eV (PAW, Γ point, dipole correction) then relaxed it for up to 12 steps, towards 0.12 eV/Å. Atoms tagged 0 stayed where the potentials put them, and those tagged 2 moved as one body. The undoped stacks' and crystalline oxides' values were calculated beforehand in the DFT code, with the same PAW files. A threshold shift is the vacuum step of a blank, which is the same stack with a layer of HfO₂, less this stack's.", "check_against_measurements": "This method missed its check: for six elements, differences between mean shifts were 0.32 V off, where 0.25 was allowed and predicting no change gives 0.44. That supports a large change's direction, and not its size. The other quantities are unchecked. Measured with Y alone, in other stacks: −0.14 V for 0.1 nm of its oxide, and −0.22 V for 0.7 nm (Zheng et al., IEEE Transactions on Electron Devices, 2022).", "limits": "There is no silicon channel, gate metal or fixed charge, and the layer was put at the interface by hand. The potentials have no explicit long-range electrostatics. PET-MAD's energies favour large dipoles more than r²SCAN's do, so it probably exaggerates differences between layers. The slab's free faces can set its gap. The melt's height is fixed by an assumed volume for each oxide, which the added thickness mostly repeats.", "note": "This is one small glass. Its step scatters from glass to glass by 0.6 to 1.2 V, depending on the layer, so only the mean of many is a prediction. A state's shares are as the DFT code divides it among the atoms, and another division would give other shares.", "zero_of_the_shifts": "The blank only adds HfO₂ to HfO₂, which should shift nothing, yet its vacuum step lies 0.26 ± 0.05 V from that of the stack with no layer, for an unknown cause. So the zero of these shifts is unsure by about that much, and those from the blank were mostly more negative than the measured ones.", "threshold_shift_of_all_cells_V": {"mean": -0.422, "standard_error": 0.072, "cells": 128, "mean_from_the_stack_with_no_layer": -0.158}, "r2SCAN": {"vacuum_step_hafnia_less_silica_eV": -1.351, "slab_gap_eV": 4.148, "highest_filled_state_shares": {"O": 0.94, "Si": 0.0, "Hf": 0.04, "Mg": 0.0, "Y": 0.01}, "lowest_empty_state_shares": {"O": 0.39, "Si": 0.0, "Hf": 0.61, "Mg": 0.0, "Y": 0.0}, "threshold_shift_V": 0.18, "largest_force_left_eV_per_angstrom": 0.072, "dopants": {"Mg": {"effective_coordination_number": 3.41, "oxygen_bond_angstrom": 1.949, "share_of_its_oxygens_on_Si": 0.64, "share_of_its_oxygens_on_Hf": 0.36}, "Y": {"effective_coordination_number": 6.07, "oxygen_bond_angstrom": 2.314, "share_of_its_oxygens_on_Si": 0.48, "share_of_its_oxygens_on_Hf": 0.74}}, "Si_O_Si_bridges": 41, "oxygens_on_one_Si": 14, "O_O_bonds": 0}, "structure_from_the_learned_potentials": {"cell_angstrom": [10.5, 10.5, 28.0], "elements": "O O O O O Si Si O O O O O O O Si O O Si O O O Si Si Si Si O O Si O O O Si O Si O O O O O O O Si O O O Si O Si O O Si Si O O Si O Si O O Si Si O O O Si O Si O O Si O Si Hf Hf Hf Hf Hf O O O O Hf O O Hf O Hf Hf Hf O O O O Hf O Hf O O O O O O O O O O O O O O O Hf Hf O Hf O Hf O O O Hf O Hf O O O O Hf O Hf O Hf Hf Hf O O O O O O O O O Hf Mg O O O Mg O Y Mg O Y Y O Y Mg O O O O", "tags": "111011110011111000011110100010110000011011011000010000010010110001100001212121212122212122111222111222212211211212212212111122111111212212212211111111111111111111", "positions_angstrom": [[2.398, 0.778, 13.001], [2.604, 7.518, 10.206], [4.235, 5.277, 10.58], [6.349, 4.383, 5.515], [6.94, 8.502, 9.49], [3.719, 6.737, 11.122], [3.395, 3.852, 10.557], [5.079, 7.628, 11.108], [3.03, 7.819, 5.868], [0.044, 4.913, 8.246], [8.904, 0.679, 11.101], [0.843, 1.754, 11.257], [8.458, 8.841, 12.479], [9.872, 4.515, 13.935], [3.225, 0.692, 14.503], [4.617, 9.996, 6.036], [5.6, 1.878, 5.522], [1.66, 4.864, 8.302], [2.139, 3.711, 7.27], [3.188, 6.566, 12.645], [7.177, 6.115, 11.402], [8.71, 3.308, 13.91], [2.485, 8.857, 9.254], [7.954, 4.515, 5.78], [6.44, 7.123, 10.362], [3.749, 8.804, 8.216], [10.024, 2.492, 7.201], [2.183, 3.877, 5.649], [6.679, 2.903, 9.656], [4.959, 3.397, 7.595], [3.54, 2.306, 14.848], [9.988, 1.57, 10.27], [3.728, 3.622, 5.219], [8.817, 10.15, 5.916], [9.662, 0.844, 5.184], [1.021, 2.878, 5.054], [1.15, 9.013, 8.214], [7.588, 3.836, 12.847], [6.345, 6.314, 8.927], [2.187, 6.271, 7.707], [2.05, 4.376, 9.767], [3.553, 5.857, 14.078], [5.723, 0.973, 7.994], [9.594, 8.819, 10.01], [2.448, 10.097, 10.391], [6.803, 7.678, 8.066], [1.872, 5.429, 5.24], [10.202, 9.527, 8.698], [5.679, 7.827, 6.898], [4.463, 10.225, 14.515], [5.149, 3.364, 5.967], [10.038, 2.383, 5.573], [9.385, 9.998, 7.417], [8.171, 4.303, 7.395], [5.798, 0.552, 6.412], [4.119, 2.596, 9.82], [9.48, 3.697, 8.143], [8.848, 3.365, 5.033], [0.096, 0.568, 9.193], [4.233, 8.568, 6.702], [9.367, 9.615, 11.464], [9.422, 3.015, 9.686], [7.244, 10.468, 6.032], [8.555, 5.945, 5.263], [9.135, 7.288, 5.982], [2.985, 3.512, 12.047], [5.436, 2.427, 8.812], [8.223, 7.359, 7.341], [0.26, 7.228, 6.16], [1.817, 6.752, 6.196], [8.934, 8.699, 5.181], [1.614, 0.287, 11.62], [0.938, 1.396, 22.53], [5.137, 4.802, 18.774], [3.533, 3.146, 21.446], [10.263, 8.477, 18.779], [8.781, 6.646, 21.422], [1.096, 10.049, 19.43], [2.416, 4.894, 21.15], [9.187, 5.03, 17.112], [7.661, 4.897, 21.138], [2.547, 2.929, 16.804], [4.904, 3.15, 22.919], [7.346, 10.14, 22.956], [6.198, 1.394, 22.542], [6.477, 3.195, 19.074], [3.534, 6.648, 21.443], [7.886, 3.147, 17.556], [8.779, 10.146, 21.421], [2.09, 3.143, 22.967], [9.334, 3.191, 19.161], [9.025, 6.61, 19.326], [3.514, 8.641, 17.344], [6.198, 4.896, 22.539], [10.148, 3.145, 22.897], [0.942, 4.893, 22.532], [1.008, 6.891, 18.748], [6.54, 1.578, 17.148], [1.459, 1.786, 18.053], [4.943, 1.402, 20.96], [4.943, 8.396, 20.959], [7.347, 6.646, 22.953], [2.088, 6.646, 22.959], [3.78, 10.204, 19.344], [7.662, 8.395, 21.135], [10.19, 1.399, 20.941], [3.884, 3.169, 19.31], [3.825, 1.34, 17.323], [10.191, 8.4, 20.942], [3.776, 6.977, 15.226], [0.356, 9.816, 17.215], [6.2, 8.393, 22.537], [7.476, 6.722, 16.991], [7.346, 3.147, 22.955], [0.942, 8.397, 22.53], [3.82, 6.534, 19.18], [3.531, 10.149, 21.442], [4.902, 10.149, 22.914], [6.239, 6.686, 18.627], [2.087, 10.146, 22.963], [2.36, 10.342, 17.784], [8.694, 8.26, 17.423], [5.178, 1.454, 18.83], [6.233, 10.115, 18.858], [10.149, 6.647, 22.897], [4.902, 6.647, 22.919], [9.105, 1.422, 17.261], [5.048, 8.415, 18.773], [1.347, 4.552, 17.511], [0.266, 5.0, 15.689], [4.023, 4.394, 16.955], [10.354, 5.192, 18.887], [8.779, 3.147, 21.422], [10.314, 1.142, 18.912], [2.415, 1.398, 21.147], [10.19, 4.894, 20.944], [8.354, 10.094, 15.429], [2.417, 8.4, 21.149], [4.941, 4.9, 20.959], [8.892, 10.148, 19.23], [10.146, 10.152, 22.896], [7.662, 1.395, 21.144], [7.852, 3.194, 15.32], [7.679, 10.133, 17.344], [6.875, 5.73, 13.351], [9.656, 2.012, 13.665], [0.413, 9.792, 12.082], [6.55, 4.712, 17.024], [4.602, 8.682, 15.616], [6.198, 8.531, 16.826], [2.608, 6.529, 17.169], [8.103, 8.577, 14.298], [0.919, 2.862, 15.555], [5.51, 3.456, 15.374], [10.26, 0.722, 15.462], [7.467, 6.821, 14.939], [1.405, 3.095, 13.321], [7.336, 4.128, 10.894], [2.284, 4.897, 14.554], [2.053, 0.274, 15.575], [0.794, 6.785, 15.947], [5.02, 5.064, 13.978]]}, "structure_after_r2SCAN": {"cell_angstrom": [10.5, 10.5, 28.0], "elements": "O O O O O Si Si O O O O O O O Si O O Si O O O Si Si Si Si O O Si O O O Si O Si O O O O O O O Si O O O Si O Si O O Si Si O O Si O Si O O Si Si O O O Si O Si O O Si O Si Hf Hf Hf Hf Hf O O O O Hf O O Hf O Hf Hf Hf O O O O Hf O Hf O O O O O O O O O O O O O O O Hf Hf O Hf O Hf O O O Hf O Hf O O O O Hf O Hf O Hf Hf Hf O O O O O O O O O Hf Mg O O O Mg O Y Mg O Y Y O Y Mg O O O O", "tags": "111011110011111000011110100010110000011011011000010000010010110001100001212121212122212122111222111222212211211212212212111122111111212212212211111111111111111111", "positions_angstrom": [[2.376, 0.79, 12.838], [2.571, 7.484, 10.135], [4.257, 5.262, 10.447], [6.349, 4.383, 5.515], [6.913, 8.541, 9.463], [3.703, 6.701, 11.011], [3.418, 3.836, 10.498], [5.038, 7.627, 11.064], [3.03, 7.819, 5.868], [0.044, 4.913, 8.246], [8.833, 0.656, 11.004], [0.806, 1.763, 11.172], [8.371, 8.81, 12.351], [9.849, 4.51, 13.659], [3.209, 0.687, 14.304], [4.617, 9.996, 6.036], [5.6, 1.878, 5.522], [1.66, 4.864, 8.302], [2.139, 3.711, 7.27], [3.115, 6.482, 12.494], [7.193, 6.179, 11.357], [8.684, 3.306, 13.667], [2.472, 8.84, 9.222], [7.954, 4.515, 5.78], [6.428, 7.177, 10.347], [3.749, 8.804, 8.216], [10.024, 2.492, 7.201], [2.183, 3.877, 5.649], [6.672, 2.909, 9.614], [4.959, 3.397, 7.595], [3.495, 2.297, 14.634], [9.931, 1.567, 10.23], [3.728, 3.622, 5.219], [8.817, 10.15, 5.916], [9.662, 0.844, 5.184], [1.021, 2.878, 5.054], [1.15, 9.013, 8.214], [7.532, 3.827, 12.649], [6.352, 6.326, 8.928], [2.187, 6.271, 7.707], [2.04, 4.358, 9.764], [3.543, 5.782, 13.904], [5.723, 0.973, 7.994], [9.58, 8.784, 9.969], [2.421, 10.068, 10.347], [6.803, 7.678, 8.066], [1.872, 5.429, 5.24], [10.202, 9.527, 8.698], [5.679, 7.827, 6.898], [4.457, 10.233, 14.287], [5.149, 3.364, 5.967], [10.038, 2.383, 5.573], [9.385, 9.998, 7.417], [8.171, 4.303, 7.395], [5.798, 0.552, 6.412], [4.096, 2.552, 9.775], [9.48, 3.697, 8.143], [8.848, 3.365, 5.033], [0.088, 0.565, 9.179], [4.233, 8.568, 6.702], [9.305, 9.607, 11.39], [9.39, 3.02, 9.667], [7.244, 10.468, 6.032], [8.555, 5.945, 5.263], [9.135, 7.288, 5.982], [3.065, 3.518, 12.0], [5.426, 2.411, 8.797], [8.223, 7.359, 7.341], [0.26, 7.228, 6.16], [1.817, 6.752, 6.196], [8.934, 8.699, 5.181], [1.553, 0.282, 11.52], [0.863, 1.394, 22.202], [5.086, 4.804, 18.468], [3.457, 3.144, 21.117], [10.208, 8.484, 18.458], [8.706, 6.644, 21.094], [1.036, 10.038, 19.131], [2.341, 4.892, 20.821], [9.146, 5.023, 16.829], [7.586, 4.894, 20.809], [2.511, 2.948, 16.56], [4.828, 3.148, 22.59], [7.27, 10.138, 22.627], [6.122, 1.392, 22.213], [6.414, 3.179, 18.796], [3.458, 6.645, 21.114], [7.85, 3.148, 17.286], [8.704, 10.143, 21.093], [2.015, 3.141, 22.638], [9.28, 3.19, 18.858], [8.931, 6.598, 18.967], [3.456, 8.642, 17.039], [6.123, 4.893, 22.21], [10.072, 3.143, 22.569], [0.867, 4.891, 22.204], [0.942, 6.895, 18.457], [6.464, 1.614, 16.828], [1.413, 1.786, 17.778], [4.868, 1.4, 20.632], [4.868, 8.394, 20.63], [7.271, 6.644, 22.625], [2.013, 6.644, 22.631], [3.721, 10.2, 19.031], [7.587, 8.393, 20.806], [10.115, 1.397, 20.612], [3.792, 3.171, 18.975], [3.777, 1.33, 17.028], [10.115, 8.398, 20.614], [3.784, 6.94, 15.003], [0.284, 9.849, 16.931], [6.124, 8.391, 22.209], [7.474, 6.688, 16.813], [7.271, 3.145, 22.627], [0.867, 8.395, 22.201], [3.75, 6.535, 18.862], [3.456, 10.147, 21.113], [4.827, 10.147, 22.585], [6.174, 6.694, 18.379], [2.012, 10.144, 22.634], [2.311, 10.343, 17.486], [8.664, 8.288, 17.089], [5.121, 1.458, 18.52], [6.17, 10.136, 18.552], [10.074, 6.645, 22.568], [4.827, 6.645, 22.59], [9.036, 1.417, 16.964], [4.986, 8.426, 18.46], [1.3, 4.57, 17.24], [0.22, 5.013, 15.416], [4.004, 4.389, 16.67], [10.312, 5.197, 18.585], [8.704, 3.144, 21.094], [10.263, 1.132, 18.595], [2.339, 1.396, 20.819], [10.115, 4.892, 20.616], [8.296, 10.121, 15.146], [2.342, 8.397, 20.82], [4.865, 4.898, 20.631], [8.826, 10.141, 18.916], [10.071, 10.149, 22.567], [7.586, 1.393, 20.816], [7.847, 3.205, 15.083], [7.618, 10.139, 17.048], [6.845, 5.69, 13.24], [9.612, 2.01, 13.408], [0.339, 9.824, 12.033], [6.517, 4.71, 16.782], [4.584, 8.657, 15.335], [6.158, 8.522, 16.565], [2.552, 6.532, 16.881], [8.088, 8.508, 14.167], [0.859, 2.847, 15.317], [5.494, 3.356, 15.152], [10.214, 0.712, 15.171], [7.453, 6.769, 14.773], [1.378, 3.09, 13.128], [7.293, 4.232, 10.747], [2.262, 4.866, 14.423], [2.021, 0.238, 15.334], [0.717, 6.802, 15.666], [4.998, 4.997, 13.788]]}, "run_times": ["melt and quench of 2 cells with the learned potential PET-MAD, 64 runs (162 atoms): 3,751 to 5,517 s each on 4 vCPUs (AMD EPYC).", "r²SCAN relaxation, 128 runs (162 atoms): 134 to 1,151 s each on 16 vCPUs (AMD EPYC, Intel Xeon).", "HSE06 single point, 4 runs (162 atoms): 426 to 586 s each on 16 vCPUs (AMD EPYC)."]}